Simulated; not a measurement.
{"formula": "Mg3TiNi4", "space_group": "P4/mmm", "property": "relaxed structure and formation energy", "method": {"name": "r²SCAN", "program": "dft", "known_error": "On alloys and other crystals with few anions or none in our tests, it missed measured formation enthalpies by 0.05 eV per atom and volumes by 1.5% on average. Its competing phases and elements may have used any of our builds. Put on one zero, their energies agreed within 0.13 meV per atom in nine of ten, but about one magnetic run in fifty ended in another state."}, "notes": ["A learned potential took the relaxation's first steps, and DFT finished it. No distortion of lower symmetry was looked for, except any that an order of spins or orbitals brings, so the crystal may be unstable against one.", "The hull is built from a list of measured and predicted phases of these elements, in the same method. Most of those were relaxed by a learned potential and then loosely by DFT, which in a few left the potential's cell as it was.", "In our tests the cohesive energies of 22 transition metals missed by 0.4 eV per atom on average, and a compound carries its elements' errors in proportion.", "The states at the Fermi level are averaged over about 0.1 eV.", "A label such as Mg1 counts that element's sites, in the structure's order.", "The formation energy is relative to hcp Mg, ω-Ti (lower in r²SCAN than its usual form) and ferromagnetic fcc Ni.", "Our list of phases has no other structure of this formula, so none was compared."], "structure": {"cell": {"a": 2.977, "c": 12.42}, "sites": [["Mg", "1a", 0, 0, 0], ["Mg", "2g", 0, 0, 0.2523], ["Ti", "1b", 0, 0, 0.5], ["Ni", "2h", 0.5, 0.5, 0.1257], ["Ni", "2h", 0.5, 0.5, 0.3905]], "relaxed_in": "r²SCAN", "before_relaxation": {"source": "a calculated one from the Alexandria database", "space_group": "P4/mmm", "cell": {"a": 3.006, "c": 12.524}, "sites": [["Mg", "1a", 0, 0, 0], ["Mg", "2g", 0, 0, 0.2524], ["Ti", "1b", 0, 0, 0.5], ["Ni", "2h", 0.5, 0.5, 0.1264], ["Ni", "2h", 0.5, 0.5, 0.3909]]}}, "values": {"formation_energy_eV_per_atom": -0.193, "energy_above_hull_meV_per_atom": 86, "cohesive_energy_eV_per_atom": 3.75, "band_gap_eV": 0.0, "states_at_fermi_level_per_eV_per_atom": 0.62, "unenhanced_sommerfeld_coefficient_mJ_per_K2_per_mol_of_atoms": 1.46, "density_g_per_cm3": 5.36, "volume_Å3_per_atom": 13.76, "magnetic_order": "none", "list_of_orders": [{"order": "parallel spins (0.2 μB on Ni)", "energy_meV_per_magnetic_atom": -2.5}, {"order": "spins opposed in none of the Ni1–Ni1 pairs at 3.12 Å and all at 9.30 Å (0.3 μB on Ni)", "energy_meV_per_magnetic_atom": -2.3}, {"order": "spins opposed in all of the Ni1–Ni1 pairs at 3.12 Å and all at 9.30 Å (0.2 μB on Ni)", "energy_meV_per_magnetic_atom": -1.7}, {"order": "no moments", "energy_meV_per_magnetic_atom": 0}], "dimensions_of_bonding": 3, "is_polar": false, "nearest_neighbours_Å": {"Ti–Ni": 2.51, "Mg–Ni": 2.62}, "neighbours": {"Mg1": "8 Ni at 2.62 Å and 4 Mg at 2.98 Å", "Mg2": "8 Ni (4 at 2.63 and 4 at 2.72 Å), 4 Mg at 2.98 Å and 1 Ti at 3.08 Å", "Ti": "8 Ni at 2.51 Å, 4 Ti at 2.98 Å and 2 Mg at 3.08 Å", "Ni1": "8 Mg (4 at 2.62 and 4 at 2.63 Å) and 4 Ni at 2.98 Å", "Ni2": "4 Ti at 2.51 Å, 4 Mg at 2.72 Å and 5 Ni (1 at 2.72 and 4 at 2.98 Å)"}, "lowest_mixture_of_other_formulas": [{"formula": "TiNi3", "space_group": "P6_3/mmc", "share_of_atoms": 0.5, "formation_energy_eV_per_atom": -0.465, "structure_is_from": "the Materials Project"}, {"formula": "Mg2Ni", "space_group": "P6_222", "share_of_atoms": 0.375, "formation_energy_eV_per_atom": -0.123, "structure_is_from": "the Materials Project"}, {"formula": "Mg", "share_of_atoms": 0.125}], "energy_above_that_mixture_meV_per_atom": 86}, "notes_on_the_results": {"notes": ["This is the lowest state found from 11 collinear starts. The list's distances and energies, per Ni, are from rougher runs with fewer k-points, on the structure relaxed from parallel spins. The differences below zero are too small for those runs to tell, and the lowest had no final run."]}, "run_times": {"relaxation_and_ground_state": ["The learned potential PET-OMat, first guess at the structure, which DFT may not use (8 atoms): 10 s on 4 vCPUs (AMD EPYC).", "r²SCAN single point, 16 runs: from 15 s (8 atoms, 288 k-points, light settings) to 2.1 min (8 atoms, 864 k-points, spin-polarised) on 4 vCPUs, summing to 14 min.", "r²SCAN relaxation, 6 runs (spin-polarised): from 10 s (8 atoms, 324 k-points, 2 steps) to 30 s (16 atoms, 162 k-points, 2 steps) on 16 vCPUs (Intel Xeon), summing to 1.7 min.", "r²SCAN single point with band energies (8 atoms, 392 k-points, bands at 207 k-points): 61 s on 4 vCPUs (Intel Xeon).", "Together these used 88 vCPU-minutes."]}}